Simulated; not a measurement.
{"formula": "Fe2CoGa", "space_group": "F-43m", "property": "relaxed structure and ground state", "method": {"name": "optB86b-vdW", "program": "VASP 6.6.1", "in_general": "The crystal is relaxed with density functional theory in VASP, a plane-wave PAW code, using optB86b-vdW, a nonlocal van der Waals functional, with spin. DFT starts from a learned potential's guess (PET-MAD or PET-OMat) where that lies near the starting structure, and from the starting structure too where the guess goes far. A few collinear magnetic orders are tried wherever a moment survives, and the relaxation keeps the starting symmetry unless such an order lowers it. All this is at 0 K, for perfectly ordered crystals, without zero-point energy, spin–orbit coupling or a Hubbard U. VASP gives the energies, forces and stresses, and our own optimiser moves the atoms and the cell, with the stress corrected for the finite cutoff.", "caveats": ["This functional's exchange is a GGA's, which makes a magnetic insulator's gap far too narrow, or closes it. In our test rev-vdW-DF2 gave NiCl₂ 1.0 eV, where HSE06 gave 4.2."]}, "notes": ["This functional's exchange is a GGA's, which makes a magnetic insulator's gap far too narrow, or closes it. In our test rev-vdW-DF2 gave NiCl₂ 1.0 eV, where HSE06 gave 4.2."], "structure": {"cell": {"a": 5.679}, "sites": [["Fe", "4a", 0, 0, 0], ["Fe", "4c", 0.25, 0.25, 0.25], ["Co", "4b", 0.5, 0.5, 0.5], ["Ga", "4d", 0.75, 0.75, 0.75]], "relaxed_in": "optB86b-vdW", "starting_structure": "a calculated one from the Materials Project", "before_relaxation": {"space_group": "F-43m", "cell": {"a": 5.711}, "sites": [["Fe", "4a", 0, 0, 0], ["Fe", "4c", 0.25, 0.25, 0.25], ["Co", "4b", 0.5, 0.5, 0.5], ["Ga", "4d", 0.75, 0.75, 0.75]]}}, "values": {"volume_Å3_per_atom": 11.45, "density_g_per_cm3": 8.72, "band_gap_eV": 0.0, "magnetic_order": "ferromagnetic", "net_spin_moment_μB_per_formula_unit": 5.11, "largest_atomic_spin_moment_μB": 2.56}, "notes_on_the_results": {"notes": ["Relaxed Fe₂CoGa: space group F-43m, 4 atoms in the primitive cell, 11.45 Å³ per atom, 8.72 g/cm³", "Neighbours: Fe1 has 4 Fe at 2.46 Å, 4 Ga at 2.46 Å and 6 Co at 2.84 Å. Fe2 has 4 Co at 2.46 Å, 4 Fe at 2.46 Å and 6 Ga at 2.84 Å. Co has 10 Fe (4 at 2.46 and 6 at 2.84 Å) and 4 Ga at 2.46 Å. Ga has 10 Fe (4 at 2.46 and 6 at 2.84 Å) and 4 Co at 2.46 Å.", "Elemental Fe couldn't be calculated in optB86b-vdW, so there is no formation energy.", "Magnetism: ferromagnetic, with a net moment of 5.11 μB per formula unit (μ₀M = 1.300 T). The moments within atomic spheres, whose radii are about 0.4 of each atom's shortest bond and so grow with it, are Fe1 1.66, Fe2 2.56, Co 1.07, Ga −0.05 μB.", "This is the lowest state found from 17 collinear starts. On the structure relaxed from parallel spins, rougher runs with fewer k-points give the states these energies in meV per Fe or Co atom, by the share of pairs that are opposed: parallel, 0; 1/4 of Fe1–Fe2 at 2.46 Å and 1/3 of Co–Fe1 at 2.84 Å (0.8 μB on Co), +80; 1/4 of Fe1–Fe2 at 2.46 Å and half of Co–Fe1 at 2.84 Å (0.8 μB on Co), +85. With each relaxed and with the full k-points, the best other state lies 82 meV per Fe or Co atom higher. The list leaves out further states, from +121 up.", "Band gap (optB86b-vdW): none, so it is a metal. The density of states at the Fermi level, averaged over about 0.1 eV, is 0.84 per eV per atom. Its spin polarisation is 41%, in favour of the minority spin."]}, "run_times": {"this_calculation": ["The learned potential PET-OMat, first guess at the structure, which DFT may not use (4 atoms): 11 s on 4 vCPUs (AMD EPYC).", "VASP, optB86b-vdW single point, 21 runs: from 26 s (4 atoms, 5×5×5 k-mesh, spin-polarised, light settings) to 46 min (8 atoms, 256 k-points, spin-polarised, light settings) on 16 vCPUs, summing to 2.3 h.", "VASP, optB86b-vdW single point (16 atoms, 128 k-points, spin-polarised, light settings): 87 min on 32 vCPUs (AMD EPYC).", "The learned potential PET-OMat, finite-difference Hessian to precondition DFT's relaxation, 7 runs: from 7 s (4 atoms) to 12 s (8 atoms) on 4 vCPUs (AMD EPYC), summing to 67 s.", "VASP, optB86b-vdW relaxation, 8 runs (spin-polarised, 3 steps): from 91 s (4 atoms, 432 k-points) to 11 min (8 atoms, 500 k-points) on 16 vCPUs, summing to 58 min.", "VASP, optB86b-vdW single point with band energies (4 atoms, 13×13×13 k-mesh, bands at 96 k-points, spin-polarised): 80 s on 16 vCPUs (AMD EPYC).", "Together these used 99 vCPU-hours."]}}